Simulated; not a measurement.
{"material": "amorphous B₆₃H₁₈N₁₂C₇ at 1.759 g/cm³", "nominal_atomic_percent": {"B": 63.0, "C": 7.0, "H": 18.0, "N": 12.0}, "how_its_cells_were_made": "Learned potentials (NEPs) cooled 6 melts of about 115 atoms (starting temperature 2700 to 3200 K) at 5.9 to 23 K/ps, at the stated density. Of several coolings of each, the amorphous one of lowest energy was annealed by the learned potential PET-MAD. The amorphous ones were 5 from NEP89. VASP, in r²SCAN+rVV10 without spin, then relaxed each glass's atoms at 0 K. Springs hindered gas molecules from forming while it was hot. The density is an input. So fast a quench leaves far more dangling bonds than a real film has, and the composition may really crystallise or unmix.", "remarks": ["Some of these results are doubtful; see the notes after them."], "cells": 4, "density": {"method": "It's an input.", "g_per_cm3": 1.76}, "pressure": {"method": "The static pressure at that density, in r²SCAN+rVV10 by our DFT code.", "known_error": "It was within 1.5 GPa of VASP's in 19 films. It depends on the quench, and isn't a prediction of a deposited film's stress.", "gpa": -1.3}, "thermal_conductivity": {"method": "Calculated by the harmonic theory of Allen and Feldman, in r²SCAN+rVV10 without spin, by our plane-wave PAW DFT code. That relaxed each cell's atoms again at its volume, to 0.003 eV/Å, and found its force constants by perturbation theory, at 500 eV and the k-point (¼, ¼, ¼). They were interpolated to 4×4×4 wavevectors, with the long-ranged forces of the Born charges. Those forces are left out in cells 1 and 4, and the levels there are smeared by 0.05 eV. A mode's diffusivity sums its couplings to the others by the heat flux, and we gave that sum's delta function a Gaussian's standard deviation of 2.1 to 2.2 meV, which is four spacings of the lower half of the modes. The modes have Bose–Einstein statistics, and the structure is frozen at every temperature. Anharmonicity, the long free paths of sound waves, any electrons' heat and a film's interfaces are left out.", "known_error": "It failed its check, and can read far too low. For 17 films of silicon nitride, silicon and carbon at room temperature, it gave a median 0.7 of the measured value, and 0.4 to 1.0 for eight in ten. It told them apart no better than one constant does. Hydrogenated silicon came out at a third of the measured value, and a bulk diamond-like carbon at under a tenth. Three carbon films read 0.8 to 1.5 at room temperature, and 0.4 to 0.9 at 100 K.", "numerical_tests": "In tests on ten networks' cells, more k-points moved the value at 300 K by 1% or less, and the Born charges' forces by up to 3%. Twice the atoms raised silicon's by 11%. VASP's force constants, with our own sum, agreed within about 1% in one cell.", "cautions": ["Some of these results are doubtful; see the notes after them."], "at_300_k_w_per_m_k": 0.998, "its_standard_error_over_the_cells": 0.02, "by_cell_at_300_k_w_per_m_k": {"1": 0.961, "2": 0.97, "3": 1.0, "4": 1.06}, "thermal_diffusivity_at_300_k_mm2_per_s": 0.511, "by_temperature_w_per_m_k": {"100 K": 0.332, "150 K": 0.537, "200 K": 0.721, "250 K": 0.874, "300 K": 0.998, "400 K": 1.17, "500 K": 1.28, "600 K": 1.36}, "notes_on_the_results": {"cautions": ["In every cell, halving or doubling the Gaussian changes the value at 100 K by 12 to 20%.", "Cell 1: Its response to a field was very uneven, or off by over 10% by the program's estimate, so it was run again without the field.", "Cell 4: Its response to a field was very uneven, or off by over 10% by the program's estimate, so it was run again without the field."]}}, "minimum_thermal_conductivity": {"method": "Cahill and Pohl's formula, for comparison, with the speeds of sound from Voigt's averages of VASP's r²SCAN+rVV10 elastic constants. For those a learned potential proposed how the ions follow a strain.", "known_error": "For 17 films, the value at 300 K was a median 0.75 of the measured one, and 0.55 to 1.5 for eight in ten. It told them apart no better than one constant does.", "longitudinal_and_transverse_speeds_km_per_s": [10.2, 6.11], "at_300_k_w_per_m_k": 1.8, "at_high_temperature_w_per_m_k": 2.9}, "thermodynamics": {"method": "Our harmonic sums over the same r²SCAN+rVV10 modes of our DFT code, at constant volume.", "known_error": "They weren't checked against measurements. They leave out anharmonicity, expansion, the glass transition and the configurational entropy.", "heat_capacity_j_per_g_k": {"100 K": 0.202, "150 K": 0.413, "200 K": 0.652, "250 K": 0.892, "300 K": 1.11, "400 K": 1.47, "500 K": 1.72, "600 K": 1.9}, "vibrational_entropy_at_300_k_j_per_k_and_mole_of_atoms": 6.85, "zero_point_energy_mev_per_atom": 157.0}, "vibrations": {"method": "Our sums over the same harmonic r²SCAN+rVV10 modes and Allen–Feldman diffusivities of our DFT code, with the cells pooled. A participation ratio is 1 where all atoms share a mode's energy equally.", "known_error": "They weren't checked against measurements. In four cells of various glasses, VASP's wavenumbers agreed within about 5 cm⁻¹ (root mean square). So small a cell describes the lowest band poorly, and overstates a localised mode's participation ratio.", "columns": ["per cent of the modes", "their mean diffusivity in mm²/s", "per cent of the conductivity at 300 K", "their mean participation ratio at Γ", "per cent of the infrared intensity at Γ, by the Born charges of cells 2 and 3"], "by_wavenumber_per_cm": {"0 to 200": [4.9, 1.228, 26.6, 0.29, 1.5], "200 to 400": [12.7, 0.652, 32.3, 0.37, 2.8], "400 to 600": [17.8, 0.433, 22.4, 0.4, 5.3], "600 to 800": [20.8, 0.321, 13.4, 0.39, 7.7], "800 to 1000": [19.1, 0.178, 4.1, 0.25, 11.6], "1000 to 1200": [10.4, 0.107, 0.8, 0.15, 21.6], "1200 to 1400": [6.4, 0.105, 0.2, 0.11, 31.1], "1400 to 1600": [1.6, 0.072, 0.0, 0.06, 8.2], "1600 to 1800": [0.3, 0.002, 0.0, 0.02, 2.4], "2000 to 2200": [0.1, 0.001, 0.0, 0.01, 0.7], "2200 to 2400": [0.1, 0.0, 0.0, 0.02, 0.0], "2400 to 2600": [1.5, 0.001, 0.0, 0.01, 3.1], "2600 to 2800": [2.0, 0.002, 0.0, 0.01, 2.3], "2800 to 3000": [0.6, 0.0, 0.0, 0.01, 0.2], "3000 to 3200": [1.4, 0.001, 0.0, 0.02, 0.3], "3200 to 3400": [0.1, 0.001, 0.0, 0.01, 0.6], "3400 to 3600": [0.2, 0.0, 0.0, 0.01, 0.5], "3600 to 3800": [0.1, 0.0, 0.0, 0.01, 0.1]}}, "notes_on_the_results": {"remarks": ["1 of the 6 melts ended with crystallites or stacked layers, and is left out.", "One melt gave no relaxation. The relaxation stalled.", "The cells together hold free molecules, which a real film might lose: 1 CH4."]}, "run_times": ["r²SCAN+rVV10 relaxation, perturbation theory with a field and Allen–Feldman sums in our DFT code, 4 runs (112 to 116 atoms): 503 to 637 s each on 16 vCPUs (AMD EPYC).", "r²SCAN+rVV10 relaxation, perturbation theory and Allen–Feldman sums in our DFT code, 2 runs (114 to 116 atoms): 450 to 491 s each on 16 vCPUs (AMD EPYC)."]}